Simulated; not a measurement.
{"formula": "HfHTeCl", "space_group": "R3m", "property": "refractive index and optical absorption", "method": {"name": "r²SCAN+rVV10 by independent particles, moved to HSE06's gap, without excitons, local fields, phonons or spin–orbit coupling", "program": "dft", "known_error": "In our tests on 54 crystals with direct gaps over 1.2 eV, it missed the refractive index measured below the gap by 3% on average, while Abbe numbers were about a quarter too high, and absorption near the edge was often only half the measured."}, "notes": ["Local fields would lower the index and the absorption most for light polarised perpendicular to its layers. In our tests on four layered semiconductors, that index less the one within the layers was 0.2 to 0.6 too high, so a large birefringence may be half the real one, and a small one many times too small or of the wrong sign. If p, d or f levels of Te form a band edge, spin–orbit coupling mixes them, which can brighten a weak or forbidden transition, though not one that parity forbids, and can shrink the spread between polarisations.", "The onsets share the error of HSE06's gap. In our tests on 150 semiconductors to which it gave 1 to 4 eV, HSE06 missed the measured gap by 0.3 eV on average, and was up to about 1 eV too narrow in ionic ones.", "Coordinates of k are in the reciprocal axes of the conventional cell.", "The remaining notes are on the crystal's structure and ground state.", "The gap in r²SCAN+rVV10 is typically 20 to 30% too narrow, by our tests.", "With spin–orbit coupling a gap in r²SCAN+rVV10 is usually too narrow, so it needn't be nearer the real one than the gap without."], "caution": "Some of these results are doubtful; see the notes after them.", "values": {"refractive_index_at_long_wavelengths": 2.87, "electronic_permittivity": 8.24, "refractive_index_at_589_nm": 3.28, "refractive_index_at_589_nm_by_polarisation": {"across c": 3.49, "along c": 2.79}, "birefringence_at_long_wavelengths": 0.388, "birefringence_at_589_nm": 0.703, "abbe_number": null, "onset_of_direct_absorption_at_1_per_μm_eV": 2.55, "onset_above_band_gap_eV": 0.27, "onset_of_direct_absorption_at_10_per_μm_eV": 2.63, "direct_absorption_at_589_nm_per_μm": 0, "efficiency_of_an_ideal_solar_cell_0.5_μm_thick_by_direct_absorption_percent": 10.2}, "structure": {"cell": {"a": 3.601, "c": 21.013}, "sites": [["Hf", "3a", 0, 0, 0], ["H", "3a", 0, 0, 0.3337], ["Te", "3a", 0, 0, 0.5732], ["Cl", "3a", 0, 0, 0.7481]], "relaxed_in": "r²SCAN+rVV10", "starting_structure": "a calculated one from the Alexandria database"}, "ground_state": {"method": "r²SCAN+rVV10", "program": "dft", "energy_above_hull_meV_per_atom": 0, "magnetic_order": "none"}, "notes_on_the_results": {"notes": ["Every transition is moved up by 0.40 eV, which makes the least direct gap 2.54 eV, as in HSE06. The band gap in HSE06 is 2.29 eV, and without phonons nothing is absorbed between the two.", "The transition across r²SCAN+rVV10's least direct gap, at a point near k = (0.2, 0, 0.1), is weak: its Kane energy 2|p|²/m is 0.42 eV, as a mean over polarisations (0.63 across c and 0.00 along c). The first transition at that point whose mean Kane energy is 1 eV or more lies 0.48 eV higher. But absorption is strong just above that gap, so the transition across the least direct gap doesn't describe the edge.", "Some polarisation reaches 1 per μm at 2.55 eV, and at 2.69 eV all of them do, a spread of 0.14 eV. By axis, it is first reached at 2.55 eV across c and 2.69 eV along c.", "Up to 10 eV, the mean ε₂, smoothed by 0.1 eV, has 5 peaks, of which the lowest in energy and the most prominent are 11 at 3.0 eV, 11 at 4.2 eV, 11 at 5.5 eV and 7.2 at 8.5 eV.", "The mean index rises by 0.7834 from 656 to 486 nm, for an Abbe number of 2.9, which doesn't count, since the crystal absorbs at or near those wavelengths.", "Sunlight (AM1.5G) offers 9.2 mA/cm² above the band gap of 2.29 eV, of which a film 500 nm thick on a mirror, with no reflection at its front, absorbs 5.6 by direct transitions. With only the radiative loss of a perfect absorber with that gap, a film's efficiency would be 10.2%.", "Spin–orbit coupling, which is left out, narrows the least direct gap by 0.18 eV, and may move the onsets by as much."]}, "run_times": {"this_property": ["HSE06 single point with band energies (4 atoms, 196 k-points, bands at 3 k-points): 29 s on 16 vCPUs (Intel Xeon).", "r²SCAN+rVV10 single point with independent-particle optics (4 atoms, 256 k-points, 46 bands, k·p interpolation between the k-points): 22 s on 4 vCPUs (Intel Xeon).", "r²SCAN+rVV10 single point with independent-particle optics (4 atoms, 256 k-points, 1 k-point for the optics, 13 empty bands): 15 s on 4 vCPUs (Intel Xeon).", "Together these used 10 vCPU-minutes."]}}